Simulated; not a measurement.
{"formula": "Sr4Ir2Ga3", "space_group": "C2/m", "property": "relaxed structure and formation energy", "method": {"name": "r²SCAN", "program": "our DFT code", "known_error": "On alloys and other crystals with few anions or none in our tests, it missed measured formation enthalpies by 0.05 eV per atom and volumes by 1.5% on average. Its competing phases and elements may have used any of our builds. Put on one zero, their energies agreed within 0.13 meV per atom in nine of ten, but about one magnetic run in fifty ended in another state."}, "notes": ["A learned potential took the relaxation's first steps, and DFT finished it. No distortion of lower symmetry was looked for, except any that an order of spins or orbitals brings, so the crystal may be unstable against one.", "The values with spin–orbit coupling rest on a further run, with no atom moved. All the others leave it out. In our tests on six compounds, our DFT code and VASP differed by 0.01 eV per atom on average in the coupling's effect on the formation energy.", "The hull is built from a list of measured and predicted phases of these elements, in the same method. Most of those were relaxed by a learned potential and then loosely by DFT, which in a few left the potential's cell as it was.", "In our tests the cohesive energies of 22 transition metals missed by 0.4 eV per atom on average, and a compound carries its elements' errors in proportion.", "The states at the Fermi level are averaged over about 0.1 eV.", "A label such as Sr1 counts that element's sites, in the structure's order.", "The formation energy is relative to fcc Sr (ferromagnetic in r²SCAN, unlike the real metal; the moments lower that metal by about 8 meV per Sr atom), fcc Ir and α-Ga.", "Our list of phases has no other structure of this formula, so none was compared."], "structure": {"cell": {"a": 16.695, "b": 4.043, "c": 7.517, "beta": 108.89}, "sites": [["Sr", "4i", 0.2286, 0, 0.1878], ["Sr", "4i", 0.4231, 0, 0.6134], ["Ir", "4i", 0.4158, 0, 0.0541], ["Ga", "2a", 0, 0, 0], ["Ga", "4i", 0.0998, 0, 0.7583]], "relaxed_in": "r²SCAN", "before_relaxation": {"source": "a calculated one from the Alexandria database", "space_group": "C2/m", "cell": {"a": 16.895, "b": 4.048, "c": 7.568, "beta": 109.23}, "sites": [["Sr", "4i", 0.2275, 0, 0.1878], ["Sr", "4i", 0.4238, 0, 0.6156], ["Ir", "4i", 0.4143, 0, 0.053], ["Ga", "2a", 0, 0, 0], ["Ga", "4i", 0.1006, 0, 0.7524]]}}, "values": {"formation_energy_eV_per_atom": -0.484, "energy_above_hull_meV_per_atom": 58, "cohesive_energy_eV_per_atom": 3.81, "band_gap_eV": 0.0, "states_at_fermi_level_per_eV_per_atom": 0.51, "unenhanced_sommerfeld_coefficient_mJ_per_K2_per_mol_of_atoms": 1.2, "density_g_per_cm3": 6.53, "volume_Å3_per_atom": 26.67, "magnetic_order": "none", "formation_energy_with_spin_orbit_eV_per_atom": -0.473, "band_gap_with_spin_orbit_eV": 0.0, "states_at_fermi_level_with_spin_orbit_per_eV_per_atom": 0.51, "dimensions_of_bonding": 3, "is_polar": false, "nearest_neighbours_Å": {"Ir–Ga": 2.53, "Sr–Ir": 3.02}, "neighbours": {"Sr1": "3 Ir (2 at 3.22 and 1 at 3.58 Å), 4 Ga (1 at 3.25, 2 at 3.42 and 1 at 3.61 Å) and 7 Sr at 3.72 to 4.04 Å", "Sr2": "2 Ir at 3.02 and 3.35 Å, 6 Ga (2 at 3.37, 2 at 3.43 and 2 at 3.45 Å) and 4 Sr (1 at 3.51, 1 at 3.75 and 2 at 3.90 Å)", "Ir": "4 Ga (2 at 2.53 and 2 at 2.57 Å), 5 Sr at 3.02 to 3.58 Å and 1 Ir at 3.17 Å", "Ga1": "4 Ir at 2.57 Å, 2 Ga at 2.83 Å and 6 Sr (4 at 3.43 and 2 at 3.61 Å)", "Ga2": "2 Ir at 2.53 Å (106° apart), 1 Ga at 2.83 Å and 7 Sr at 3.25 to 3.45 Å"}, "lowest_mixture_of_other_formulas": [{"formula": "Sr3Ir2Ga3", "space_group": "Pnma", "share_of_atoms": 0.474, "formation_energy_eV_per_atom": -0.586, "structure_is_from": "Alexandria"}, {"formula": "Sr2IrGa", "space_group": "R3m", "share_of_atoms": 0.415, "formation_energy_eV_per_atom": -0.507, "structure_is_from": "OQMD"}, {"formula": "Sr8Ga7", "space_group": "P2_13", "share_of_atoms": 0.111, "formation_energy_eV_per_atom": -0.481, "structure_is_from": "the Materials Project"}], "energy_above_that_mixture_meV_per_atom": 58}, "notes_on_the_results": {"notes": ["No moments survive from a start with parallel spins."]}, "run_times": {"relaxation_and_ground_state": ["The learned potential PET-MAD, first guess at the structure, which DFT may not use (9 atoms): 17 s on 4 vCPUs (AMD EPYC).", "Our DFT code, r²SCAN single point, 2 runs (9 atoms): 13 s (160 k-points, light settings) and 22 s (36 k-points, spin-polarised) on 4 vCPUs (AMD EPYC).", "Our DFT code, r²SCAN single point, 2 runs (9 atoms): 10 s (432 k-points) and 11 s (160 k-points, spin-polarised, light settings) on 16 vCPUs (AMD EPYC).", "Our DFT code, r²SCAN relaxation (9 atoms, 160 k-points, 5 steps): 13 s on 16 vCPUs (AMD EPYC).", "Our DFT code, r²SCAN single point with band energies (9 atoms, 200 k-points, bands at 282 k-points): 20 s on 16 vCPUs (AMD EPYC).", "Our DFT code, r²SCAN single point with density of states (9 atoms, 80 k-points, 640-point k-mesh for the density of states): 17 s on 16 vCPUs (AMD EPYC).", "Our DFT code, r²SCAN+SOC single point with density of states (9 atoms, 80 k-points, 640-point k-mesh for the density of states): 39 s on 16 vCPUs (AMD EPYC).", "Together these used 33 vCPU-minutes."]}}